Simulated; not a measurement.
{"formula": "SrInI3", "space_group": "Cmcm", "property": "relaxed structure and formation energy", "method": {"name": "r²SCAN+rVV10", "program": "our DFT code"}, "notes": ["A learned potential took the relaxation's first steps, and DFT finished it. No distortion of lower symmetry was looked for, except any that an order of spins or orbitals brings, so the crystal may be unstable against one.", "The values with spin–orbit coupling rest on a further run, with no atom moved. All the others leave it out. In our tests on six compounds, our DFT code and VASP differed by 0.01 eV per atom on average in the coupling's effect on the formation energy.", "The hull is built from a list of measured and predicted phases of these elements, in the same method. Most of those were relaxed by a learned potential and then loosely by DFT, which in a few left the potential's cell as it was.", "A label such as I1 counts that element's sites, in the structure's order.", "The formation energy is relative to fcc Sr (ferromagnetic in r²SCAN+rVV10, unlike the real metal; the moments lower that metal by about 8 meV per Sr atom), fcc In and solid I₂.", "Our list of phases has no other structure of this formula, so none was compared.", "The gap of a halide in r²SCAN+rVV10 is typically 25 to 35% too narrow, by our tests.", "With spin–orbit coupling a gap in r²SCAN+rVV10 is usually too narrow, so it needn't be nearer the real one than the gap without."], "structure": {"cell": {"a": 4.707, "b": 15.04, "c": 11.833}, "sites": [["Sr", "4a", 0, 0, 0], ["In", "4c", 0, 0.2509, 0.25], ["I", "4c", 0, 0.9131, 0.25], ["I", "8f", 0, 0.3568, 0.5599]], "relaxed_in": "r²SCAN+rVV10", "before_relaxation": {"source": "a calculated one from the Alexandria database", "space_group": "Cmcm", "cell": {"a": 4.761, "b": 15.531, "c": 12.005}, "sites": [["Sr", "4a", 0, 0, 0], ["In", "4c", 0, 0.2539, 0.25], ["I", "4c", 0, 0.913, 0.25], ["I", "8f", 0, 0.3602, 0.5596]]}}, "values": {"formation_energy_eV_per_atom": -1.351, "energy_above_hull_meV_per_atom": 24, "cohesive_energy_eV_per_atom": 3.14, "band_gap_eV": 3.08, "gap_is_direct": false, "least_direct_gap_eV": 3.29, "density_g_per_cm3": 4.62, "volume_Å3_per_atom": 41.89, "magnetic_order": "none", "formation_energy_with_spin_orbit_eV_per_atom": -1.333, "band_gap_with_spin_orbit_eV": 2.98, "least_direct_gap_with_spin_orbit_eV": 3.16, "dimensions_of_bonding": 3, "is_polar": false, "nearest_neighbours_Å": {"Sr–I": 3.23, "In–I": 3.39}, "neighbours": {"Sr": "6 I (2 at 3.23 and 4 at 3.27 Å) [SrI₆ octahedron, angles 86 to 94°]", "In": "8 I (2 at 3.39, 4 at 3.64 and 2 at 4.00 Å)", "I1": "2 Sr at 3.23 Å and 2 In at 3.39 Å", "I2": "2 Sr at 3.27 Å (92° apart) and 3 In (2 at 3.64 and 1 at 4.00 Å)"}, "lowest_mixture_of_other_formulas": [{"formula": "SrI2", "space_group": "Pnma", "share_of_atoms": 0.6, "formation_energy_eV_per_atom": -1.944, "structure_is_from": "the Materials Project"}, {"formula": "InI", "space_group": "Cmcm", "share_of_atoms": 0.4, "formation_energy_eV_per_atom": -0.522, "structure_is_from": "the Materials Project"}], "energy_above_that_mixture_meV_per_atom": 24}, "notes_on_the_results": {"notes": ["Through its 6 I, Sr shares edges with 2 Sr and 6 In, and corners with 2 Sr (Sr–I–Sr 132°) and 4 In. Through its 8 I, In shares faces with 2 In, edges with 6 Sr and 4 In, and corners with 4 Sr.", "The relaxed crystal is itself among the listed phases, one from Alexandria.", "No moments survive from a start with parallel spins.", "The band gap is indirect, from Γ to the zone-boundary point k = (0, 1, 0). The least direct gap lies at the zone-boundary point k = (0, 1, 0). Here k is in the reciprocal axes of the conventional cell."], "on_the_method": {"known_error": "On compounds with a large volume per atom in our tests, it missed measured formation enthalpies by 0.06 eV per atom and volumes by 1.7% on average. Its competing phases and elements may have used any of our builds. Put on one zero, their energies agreed within 0.13 meV per atom in nine of ten, but about one magnetic run in fifty ended in another state."}}, "run_times": {"relaxation_and_ground_state": ["The learned potential PET-MAD, first guess at the structure, which DFT may not use (10 atoms): 16 s on 4 vCPUs (AMD EPYC).", "Our DFT code, r²SCAN+rVV10 single point, 2 runs (10 atoms): 10 s (24 k-points, spin-polarised) and 18 s (20 k-points) on 4 vCPUs.", "Our DFT code, r²SCAN+rVV10 relaxation (10 atoms, 24 k-points, 5 steps): 13 s on 4 vCPUs (AMD EPYC).", "Our DFT code, r²SCAN+rVV10 relaxation (10 atoms, 96 k-points, 2 steps): 8 s on 16 vCPUs (Intel Xeon).", "Our DFT code, r²SCAN+rVV10 single point with band energies (10 atoms, 24 k-points, bands at 49 k-points): 8 s on 16 vCPUs (Intel Xeon).", "Our DFT code, r²SCAN+rVV10 single point with band energies (10 atoms, 24 k-points, bands at 8 k-points): 14 s on 4 vCPUs (Intel Xeon).", "Our DFT code, r²SCAN+rVV10+SOC single point with band energies, 2 runs (10 atoms, 20 k-points): 13 s (with a search for the band edges over many further k-points) and 14 s (bands at 10 k-points) on 16 vCPUs (Intel Xeon).", "Together these used 16 vCPU-minutes."]}}